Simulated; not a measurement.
{"formula": "Pr3SbO7", "space_group": "Cmcm", "property": "surface energy and band edges", "of": {"face": "(0 0 1)", "terminations": ["Pr2O3, with 2 O at 1.66 Å beneath it as cut", "2 O, with PrSb at 0.27 Å beneath it as cut"]}, "method": {"name": "r²SCAN on a slab, with HSE06 for the band edges that are marked so", "program": "our DFT code", "known_error": "In our tests on ten faces, ionisation energies were on average 0.4 eV off in HSE06 and 0.8 in r²SCAN, and up to 1.1 and 1.7 too low (MgO), and seven faces' affinities 0.3 and 0.4 eV off on average, and up to 0.9 and 1.2; the surface energy is untested."}, "notes": ["The band edges are the crystal's own, and leave out the face's states in the gap, which either side may hold.", "The cut breaks 14.3 Pr–O (2.42 to 2.49 Å) and 2.4 Sb–O (2.02 Å) bonds per nm², for the two new faces together.", "The slab's two sides differ, so its energy and stress are their means, and any pair of numbers is in the order of the terminations.", "The band edges leave out the 4f levels of Pr, which may really lie in the gap and set the ionisation energy or the affinity.", "The slab is bare and stoichiometric. A learned potential (PET-OMat) chose its cut and starting positions, from which r²SCAN relaxed it, with its middle held. A reconstruction may have been missed.", "The values leave out spin–orbit coupling.", "The remaining notes are on the crystal's structure and ground state.", "Pr is calculated as trivalent, with its 4f electrons held in the core, so their moment and levels are left out. Its PAW file is pslibrary's, regenerated with an added f projector that was set by agreement with VASP.", "Pr's filled 4f level can really lie above the anions' bands, and narrow the gap greatly.", "The gap in r²SCAN is usually too narrow, unless a real 4f level lies inside it.", "The ground state's values with spin–orbit coupling are our DFT code's without it, plus the changes that VASP finds in r²SCAN, since our DFT code can't add it with our PAW files that hold 4f electrons in the core."], "caution": "Some of these results are doubtful; see the notes after them.", "structure": {"cell": {"a": 11.05, "b": 7.595, "c": 7.716}, "sites": [["Pr", "4a", 0, 0, 0], ["Pr", "8g", 0.226, 0.2959, 0.25], ["Sb", "4b", 0, 0.5, 0], ["O", "4c", 0, 0.4221, 0.25], ["O", "8g", 0.1314, 0.0219, 0.25], ["O", "16h", 0.125, 0.3158, 0.5346]], "relaxed_in": "r²SCAN", "starting_structure": "a calculated one from the Materials Project", "slab": {"atoms": 66, "thickness_A": 23.1, "surface_cell": {"a": 6.7, "b": 6.7, "gamma": 111.0}}}, "values": {"mean_surface_energy_J_per_m2": 1.29, "ionisation_energy_eV": [4.46, 5.91], "electron_affinity_eV": [0.88, 2.34], "ionisation_energy_hse06_eV": [5.1, 6.57], "electron_affinity_hse06_eV": [0.56, 2.03], "filled_surface_states_above_valence_top_eV": 0.43, "empty_surface_states_below_conduction_bottom_eV": 0.25, "mean_tensile_surface_stress_averaged_over_directions_N_per_m": 0.2, "outer_atoms_move_out_from_slab_middle_A": [{"Pr": -0.18, "O": -0.07}, {"O": -0.05}]}, "ground_state": {"method": "r²SCAN", "program": "our DFT code", "energy_above_hull_meV_per_atom": 0, "magnetic_order_without_4f_moments": "none"}, "notes_on_the_results": {"notes": ["The lowest of the face's empty states lies only 1.13 eV under the lower of the two vacuum levels. If it's on that side, it may reach well outside the face.", "The surface stress isn't converged with thickness: a thinner slab gives 0.5 N/m."]}, "run_times": {"this_property": ["The learned potential PET-OMat, first guess at the structure, which DFT may not use (22 atoms): 12 s on 4 vCPUs (AMD EPYC).", "The learned potential PET-OMat, screening and relaxations of candidate slabs, 4 runs (at most 128 atoms): from 2.5 min (1 face) to 18 min (13 faces) on 16 vCPUs, summing to 28 min.", "Our DFT code, r²SCAN single point, 10 runs (cell with vacuum): from 19 s (44 atoms, 9 k-points) to 70 s (110 atoms, 6 k-points) on 16 vCPUs (AMD EPYC), summing to 5.8 min.", "Our DFT code, r²SCAN single point, 5 runs: from 12 s (22 atoms, 36 k-points) to 46 s (44 atoms, 4 k-points, cell with vacuum) on 4 vCPUs (AMD EPYC), summing to 2.0 min.", "Our DFT code, r²SCAN relaxation in a fixed cell, 6 runs (cell with vacuum): from 39 s (44 atoms, 9 k-points, 6 steps) to 2.0 min (110 atoms, 6 k-points, 10 steps) on 16 vCPUs (AMD EPYC), summing to 6.3 min.", "Our DFT code, r²SCAN single point with band energies, 3 runs (cell with vacuum): from 48 s (66 atoms, 9 k-points, bands at 13 k-points) to 3.2 min (110 atoms, 6 k-points, bands at 17 k-points) on 16 vCPUs (AMD EPYC), summing to 5.2 min.", "Our DFT code, r²SCAN single point with band energies (22 atoms, 3×3×3 k-mesh, bands at 1 k-point): 11 s on 4 vCPUs (AMD EPYC).", "Our DFT code, HSE06 single point with band energies (22 atoms, 3×3×3 k-mesh, bands at 2 k-points): 1.8 min on 16 vCPUs (AMD EPYC).", "Our DFT code, HSE06 single point, 3 runs (4 k-points, cell with vacuum): from 9.3 min (44 atoms) to 32 min (66 atoms) on 16 vCPUs (AMD EPYC), summing to 56 min.", "Together these used 28 vCPU-hours.", "These runs were for 3 cuts of its faces together."]}}